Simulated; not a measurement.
{"formula": "BaAu2SnSeS3", "space_group": "P1", "property": "infrared spectrum", "method": {"name": "r²SCAN+rVV10, from the harmonic vibrations at Γ and the Born charges, with the response to a field in r²SCAN", "program": "dft", "known_error": "In our tests of r²SCAN on 200 measured infrared and Raman lines of 41 crystals, half of the frequencies were within 1.6% and nine in ten within 7%, soft ones worst, but no intensity was compared with a measurement."}, "notes": ["By symmetry, the optical modes are 21A, seen in both Raman and infrared spectra.", "Only a few kinds of bond are examined in naming a mode's motion, so it may also stretch others.", "The lines are at their harmonic, transverse frequencies. Stability away from Γ wasn't calculated. Intensities are areas, averaged over directions and for a mole of the formula as it's written. A relative one has the largest as 100. Only the main shares of the kinetic energy are given.", "The values leave out spin–orbit coupling."], "caution": "Some of these results are doubtful; see the notes after them.", "values": {"infrared_active_lines": 21, "strongest_line_cm-1": 307, "its_intensity_km_per_mol": 233, "total_intensity_km_per_mol": 1374, "highest_polar_longitudinal_frequency_cm-1": 348, "lines": [{"frequency_cm-1": 36, "symmetry": "A", "relative_intensity": 8, "raman_active": true, "kinetic_energy": "Ba 65%, Au 16%"}, {"frequency_cm-1": 39, "symmetry": "A", "relative_intensity": 12, "raman_active": true, "kinetic_energy": "Ba 57%, Au 26%"}, {"frequency_cm-1": 53, "symmetry": "A", "relative_intensity": 0, "raman_active": true, "kinetic_energy": "Au 85%"}, {"frequency_cm-1": 62, "symmetry": "A", "relative_intensity": 6, "raman_active": true, "kinetic_energy": "Au 47%, Ba 31%"}, {"frequency_cm-1": 64, "symmetry": "A", "relative_intensity": 3, "raman_active": true, "kinetic_energy": "Sn 34%, Au 30%, Ba 18%"}, {"frequency_cm-1": 70, "symmetry": "A", "relative_intensity": 3, "raman_active": true, "kinetic_energy": "Au 75%"}, {"frequency_cm-1": 79, "symmetry": "A", "relative_intensity": 0, "raman_active": true, "kinetic_energy": "Au 99%"}, {"frequency_cm-1": 97, "symmetry": "A", "relative_intensity": 4, "raman_active": true, "kinetic_energy": "Sn 45%, Ba 28%"}, {"frequency_cm-1": 109, "symmetry": "A", "relative_intensity": 8, "raman_active": true, "kinetic_energy": "Sn 61%, Au 18%"}, {"frequency_cm-1": 116, "symmetry": "A", "relative_intensity": 24, "raman_active": true, "kinetic_energy": "Se 65%, Ba 25%"}, {"frequency_cm-1": 143, "symmetry": "A", "relative_intensity": 32, "raman_active": true, "kinetic_energy": "S 91%"}, {"frequency_cm-1": 159, "symmetry": "A", "relative_intensity": 28, "raman_active": true, "kinetic_energy": "S 89%"}, {"frequency_cm-1": 176, "symmetry": "A", "relative_intensity": 80, "raman_active": true, "kinetic_energy": "S 89%"}, {"frequency_cm-1": 207, "symmetry": "A", "relative_intensity": 6, "raman_active": true, "kinetic_energy": "Se 76%, Au 19%"}, {"frequency_cm-1": 223, "symmetry": "A", "relative_intensity": 39, "raman_active": true, "kinetic_energy": "Se 63%, Sn 31%"}, {"frequency_cm-1": 298, "symmetry": "A", "relative_intensity": 16, "raman_active": true, "kinetic_energy": "S 97%", "motion": "stretches Au–S"}, {"frequency_cm-1": 307, "symmetry": "A", "relative_intensity": 100, "raman_active": true, "kinetic_energy": "S 83%", "motion": "stretches Au–S"}, {"frequency_cm-1": 312, "symmetry": "A", "relative_intensity": 96, "raman_active": true, "kinetic_energy": "S 84%", "motion": "stretches Au–S"}, {"frequency_cm-1": 323, "symmetry": "A", "relative_intensity": 2, "raman_active": true, "kinetic_energy": "S 89%", "motion": "stretches Au–S and Sn–S"}, {"frequency_cm-1": 333, "symmetry": "A", "relative_intensity": 92, "raman_active": true, "kinetic_energy": "S 81%, Sn 17%", "motion": "stretches Sn–S"}, {"frequency_cm-1": 337, "symmetry": "A", "relative_intensity": 33, "raman_active": true, "kinetic_energy": "S 82%", "motion": "stretches Sn–S"}]}, "structure": {"cell": {"a": 6.552, "b": 6.53, "c": 6.57, "alpha": 119.42, "beta": 102.71, "gamma": 105.9}, "sites": [["Ba", "1a", 0, 0, 0], ["Au", "1a", 0.3228, 0.504, 0.8239], ["Au", "1a", 0.6934, 0.4989, 0.1655], ["Sn", "1a", 0.5023, 0.0072, 0.497], ["Se", "1a", 0.5038, 0.6004, 0.4594], ["S", "1a", 0.1531, 0.0456, 0.5383], ["S", "1a", 0.496, 0.9617, 0.1053], ["S", "1a", 0.8568, 0.3851, 0.8709]], "relaxed_in": "r²SCAN+rVV10", "starting_structure": "a calculated one from the Open Quantum Materials Database"}, "ground_state": {"method": "r²SCAN+rVV10", "program": "dft", "energy_above_hull_meV_per_atom": 32, "magnetic_order": "none"}, "notes_on_the_results": {"notes": ["The second strongest line, at 312 cm⁻¹, is 96% as strong as the strongest, so a small error could make them change places.", "The Born charges, as means over directions and each element's atoms, are 2.89 for Ba, 0.37 for Au, 3.02 for Sn, −1.48 for Se and −1.72 for S. A line's dipole needn't follow from the mean Born charges, since their principal values run from 2.28 to 3.35 for Ba, from −0.08 to 0.85 for Au, from 2.08 to 3.88 for Sn, from −1.89 to −1.13 for Se and from −2.23 to −1.32 for S.", "The remaining notes are on the crystal's structure and ground state.", "At its size, the gap in r²SCAN+rVV10 is typically 20 to 40% too narrow, by our tests, and can be under half the real one."]}, "run_times": {"this_property": ["r²SCAN+rVV10 finite-difference Γ-point phonons with their ground state (8 atoms, 5×5×5 k-mesh): 3.0 min on 16 vCPUs (AMD EPYC).", "r²SCAN DFPT permittivity and Born charges with their ground state (8 atoms, 5×5×5 k-mesh, further k-points of its own for the field's response): 49 s on 16 vCPUs (AMD EPYC).", "Together these used 61 vCPU-minutes."]}}